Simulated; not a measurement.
{"formula": "Hg4SeS3", "space_group": "Pmn2_1", "property": "point defect", "of": {"defect": "S vacancy", "site": ["S", "4b", 0.2486, 0.3342, 0.1105]}, "method": {"name": "r²SCAN+rVV10 supercell at one k-point, searched from several starting structures in PBEsol, corrected for its size, and set against HSE06's band edges", "program": "VASP 6.6.1, with our DFT code for the band edges and the permittivity, and pydefect 0.10.1 for the correction", "known_error": "Seven anion vacancies' levels were 0.6 eV from measured ones on average; formation energies were 0.5 eV off for Schottky and Frenkel pairs, nearly all in halides, and a like calculation of neutral oxygen vacancies was 0.8 eV off; those tests had no host whose gap r²SCAN closes."}, "caution": "Some of these results are doubtful; see the notes after them.", "structure": {"cell": {"a": 8.417, "b": 7.297, "c": 6.884}, "sites": [["Hg", "2a", 0, 0.1611, 0], ["Hg", "2a", 0, 0.8212, 0.4847], ["Hg", "4b", 0.2442, 0.6625, 0.9818], ["Se", "2a", 0, 0.1648, 0.6124], ["S", "2a", 0, 0.8288, 0.1124], ["S", "4b", 0.2486, 0.3342, 0.1105]], "relaxed_in": "r²SCAN+rVV10", "starting_structure": "a calculated one from the Alexandria database"}, "values": {"host_band_gap_eV": 0.31, "stable_charges": [2, 1, 0], "further_charges_may_be_stable": true, "transition_levels": [{"charges": "+2/+1", "above_valence_band_eV": 0.3, "below_conduction_band_eV": 0.01, "kind": "shallow donor"}, {"charges": "+1/0", "above_valence_band_eV": 0.3, "below_conduction_band_eV": 0.0, "kind": "shallow donor"}], "formation_energy_with_fermi_level_at_valence_band_top_eV": {"+2": -0.25, "+1": 0.05, "0": 0.35}, "formation_energy_with_fermi_level_in_mid_gap_eV": 0.05, "growth_for_these_energies": {"favours_the_defect": "most", "chemical_potentials_from_elements_at_0_K_eV": {"S": -0.48}, "in_equilibrium_with": ["the phases into which the crystal would decompose, in its place", "elemental Hg", "solid HgS from the Materials Project"]}, "opposite_growth": {"chemical_potentials_from_elements_at_0_K_eV": {"S": 0.0}, "in_equilibrium_with": ["the phases into which the crystal would decompose, in its place", "elemental S"], "adds_to_formation_energy_eV": 0.48}}, "ground_state": {"method": "r²SCAN+rVV10", "program": "our DFT code", "energy_above_hull_meV_per_atom": 42, "magnetic_order": "none"}, "notes_on_the_results": {"notes": ["Charges from +2 to 0 were calculated, in a supercell of 48 atoms whose images lie 10.0 Å apart. There, at one mean-value k-point, away from Γ, VASP relaxed eight defect structures with PBEsol, and then, with r²SCAN+rVV10, the best at each charge that the defect held. A relaxation stops, often at its first step in the second functional, once it is predicted to gain under 4 meV more in the first or 8 meV in the second, and that gain is counted. One that runs out of steps may have up to 50 meV left. The size correction (after Kumagai and Oba) uses a static permittivity taken as 21 to 25 by axis. In our DFT code's perturbation theory with r²SCAN a polar vibration is too near zero in frequency to fix the permittivity, and that vibration is taken as real and very soft. That functional gives this crystal next to no gap, so the permittivity is a rough one, from a coarse k-mesh that avoids the points of high symmetry. Of two sites it is on the one that is lowest at a charge of +2, by 0.04 eV in PBEsol. Its other charges were started only there, and on another site its levels may differ.", "Aligned by the mean electrostatic potential, HSE06's valence-band top lies 0.29 eV below r²SCAN+rVV10's, and its conduction-band bottom 0.01 eV above r²SCAN+rVV10's, whose gap is 0.01 eV with the supercell's settings. Since its bands meet or nearly do, r²SCAN+rVV10's edges needn't be the same states as HSE06's, so whatever rests on them is rough. Spin–orbit coupling is left out, and may narrow that gap by up to a few tenths of an eV. Unless it is said below, a deep level stays put while those edges move, so its depth changes by that edge's shift.", "The level (+2/+1) is shallow: no deeper state of its electron was found by a search that began in PBEsol, and a hydrogen-like model with a calculated band mass of 0.083 free-electron masses binds it by under 0.01 eV. The level (+1/0) is shallow: no deeper state of its electron was found by a search that began in PBEsol, and a hydrogen-like model with a calculated band mass of 0.083 free-electron masses binds it by under 0.01 eV.", "At a charge of +2, its 4 nearest Hg (at first 2.56 Å away) move about 0.65 Å outwards.", "At a charge of 0 it or the atoms near it can rearrange, but the best such structure that was found misses being stable by 0.26 eV where it comes nearest: its 4 nearest Hg (at first 2.56 Å away) move by up to 0.6 Å outwards and 0.9 Å inwards.", "These energies put the crystal 42 meV per atom above its competing phases of other formulas, so it is taken as level with them, which narrows the chemical potentials' range or fixes them.", "No run was made at a negative charge, since the search stops where PBEsol shows no level of the defect's own for more electrons, so such a state isn't ruled out.", "With the Fermi level less than 0.13 eV above the valence-band top its energy is below zero, so it would form until it had pushed the Fermi level back.", "With so narrow a gap in r²SCAN the bands are far from parabolic, so the band mass is rough, and so is a shallow level's depth.", "The remaining notes are on the crystal's structure and ground state.", "The ground state's bands, in r²SCAN+rVV10, touch or overlap only slightly, and that functional can close a real gap."]}, "run_times": {"this_property": ["Our DFT code, r²SCAN single point (16 atoms, 24 k-points): 17 s on 4 vCPUs (Intel Xeon 6975P-C).", "Our DFT code, r²SCAN single point (16 atoms, 200 k-points): 26 s on 16 vCPUs (AMD EPYC).", "Our DFT code, r²SCAN single point with band energies, 3 runs (16 atoms, 120 k-points): from 16 s (bands at 7 k-points) to 59 s (bands at 330 k-points) on 16 vCPUs (AMD EPYC), summing to 1.9 min.", "Our DFT code, r²SCAN single point with band energies, 2 runs (16 atoms, bands at 4 k-points): 34 s (54 k-points) and 56 s (120 k-points) on 4 vCPUs (AMD EPYC).", "Our DFT code, HSE06 single point with band energies, 3 runs (16 atoms, 32 k-points): from 1.9 min (bands at 1 k-point) to 2.7 min (bands at 4 k-points) on 32 vCPUs (AMD EPYC), summing to 6.8 min.", "Our DFT code, r²SCAN DFPT permittivity and Born charges with their ground state (16 atoms, 24 k-points): 5.2 min on 16 vCPUs (AMD EPYC).", "Our DFT code, r²SCAN DFPT Γ-point phonons with their ground state (16 atoms, 24 k-points): 43 min on 16 vCPUs (AMD EPYC).", "pydefect, finite-size charge corrections, 6 runs: 2 to 3 s each on 4 vCPUs, summing to 14 s.", "Its runs, timed or not, include those on the perfect crystal, and any on an element, but not those behind its hull of competing phases."]}}